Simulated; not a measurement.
{"material": "amorphous ZrO₂", "defect": "Pt in place of Zr", "method": "These results are calculated by density functional theory, in the hybrid HSE06 unless a key names another functional. The film is modelled by 6 periodic cells, with no surface, which were chosen from 12 for a low energy and a wide gap. First the learned potential PET-MAD-S 1.6 quenched them from the melt at about 70 K/ps, with springs to keep hot anions from pairing. r²SCAN then aged each by keeping whichever of over 100 local disturbances lowered it, and r²SCAN+rVV10 relaxed it to zero stress. Plain r²SCAN then relaxed its atoms once more. Each site is a random Zr atom of a cell. The film only relaxes about the defect, and isn't melted or annealed with it, so an impurity that was there during growth may be bonded otherwise. Our plane-wave PAW DFT code relaxed each charge at fixed volume and spin, first in r²SCAN (500 eV) from distorted starts and from the neighbouring charges' structures, and then in HSE06 (450 eV) from the best of those, at Γ. Spin–orbit coupling and zero-point motion are left out. Charged cells have Kumagai and Oba's correction, and vertical levels that of Gake et al., both in our own code, with the film's dielectric constants from perturbation theory in r²SCAN, at Γ in one to three of its cells.", "known_error": "In our tests, mostly on vacancies, H and main-group guests in oxides and nitrides, a site's thermodynamic level in HSE06 moved by 0.05 eV in VASP at the same structures (root mean square), by 0.2 in a cell four times as large, and by 0.2 with 60% more starts, which moved a mean of six sites by 0.1. Most hardly moved, and a few by 1 eV or more. Those starts moved HSE06's vertical levels by 0.4 eV, and formation energies in both HSE06 and r²SCAN by 0.2, apart from two sites in Si₃N₄. Where we compared them, HSE06's gaps of such cells lay from about 1.5 eV under measured ones (SiO₂ and AlN) to about 1 over (Nb₂O₅), so whether a level near an edge is in a real film's gap isn't settled.", "check_against_measurements": "In HSE06, eleven vertical levels in amorphous oxides were 0.9 eV from measured absorption, photoemission and detrapping energies (root mean square), which misses our bar of 0.6, though an absorption also has the attraction that these leave out. The error in a change was 1.2 eV, against 2.1 for predicting none. HSE06's thermodynamic levels in two silicate glasses failed against redox potentials in melts: under 80% of pairs were in order, and changes were worse than predicting none. A melt compensates each charge and these cells don't, and the errors follow the defect's charge, by about 1 eV for each unit.", "definitions": "A level is the Fermi level at which two relaxed charges are equal in energy, whatever barrier lies between them. A vertical level keeps the atoms of its first charge, and has no attraction between electron and hole. Each method's edges are its own highest filled and lowest empty levels of the same cell with nothing added. They can be tail states, and they and the film's own traps can lie on the miscoordinated atoms that a fast quench leaves. U is the level at which a charge gains an electron less that at which it loses one. It is given only at sites where every carrier is on or beside the defect, and the spin on the Pt changes in both steps with no bond between anions made or broken, so its mean needn't be the difference of the mean levels. A carrier counts as spread if under about half of it lies in a sphere of 15 atoms' volume. So small a cell can't hold a shallow, hydrogen-like state. A state with no unpaired electron is spin-restricted. Each method has its own state of each charge, which is the lowest that it found, except that one with a spread carrier has to be 0.7 eV lower to count, and one with a carrier trapped elsewhere 0.5 eV. Charges that weren't tried can be lower, as the film itself can trap further carriers. A bond is any contact within 0.45 Å of the covalent radii's sum that no third atom bridges at over 80°. Formation energies have the Fermi level at the method's own valence edge, and exchange atoms with fcc Pt and ω-Zr. They leave out what the glass itself gained, where undoing the defect shows a gain. If the Pt held all the change, its formal valence would be the charge plus 4.", "charges_tried": ["+1", "0", "−1", "−2", "−3", "−4"], "sites": 6, "levels": [{"charges": "+1/0", "above_valence_edge_in_hse06_ev": {"mean": 0.94, "standard_deviation": 0.22, "sites": 6}, "below_conduction_edge_in_hse06_ev": {"mean": 4.26, "standard_deviation": 0.12, "sites": 6}, "above_valence_edge_by_site_in_hse06_ev": [1.0, 1.11, 0.77, 0.64, 1.22, 0.93], "above_valence_edge_in_r2scan_ev": {"mean": 0.44, "standard_deviation": 0.2, "sites": 6}}, {"charges": "0/−1", "above_valence_edge_in_hse06_ev": {"mean": 2.66, "standard_deviation": 0.26, "sites": 6}, "below_conduction_edge_in_hse06_ev": {"mean": 2.55, "standard_deviation": 0.28, "sites": 6}, "above_valence_edge_by_site_in_hse06_ev": [2.81, 2.87, 2.85, 2.63, 2.18, 2.62], "above_valence_edge_in_r2scan_ev": {"mean": 1.93, "standard_deviation": 0.27, "sites": 6}}, {"charges": "−1/−2", "above_valence_edge_in_hse06_ev": {"mean": 2.49, "standard_deviation": 0.53, "sites": 6}, "below_conduction_edge_in_hse06_ev": {"mean": 2.72, "standard_deviation": 0.49, "sites": 6}, "above_valence_edge_by_site_in_hse06_ev": [1.98, 3.32, 2.49, 2.17, 2.08, 2.89], "above_valence_edge_in_r2scan_ev": {"mean": 1.83, "standard_deviation": 0.53, "sites": 6}}, {"charges": "−2/−3", "above_valence_edge_in_hse06_ev": {"mean": 4.44, "standard_deviation": 0.29, "sites": 6}, "below_conduction_edge_in_hse06_ev": {"mean": 0.77, "standard_deviation": 0.36, "sites": 6}, "above_valence_edge_by_site_in_hse06_ev": [4.45, 4.14, 4.03, 4.72, 4.68, 4.62], "above_valence_edge_in_r2scan_ev": {"mean": 3.53, "standard_deviation": 0.28, "sites": 6}}, {"charges": "−3/−4", "above_valence_edge_in_hse06_ev": {"mean": 3.85, "standard_deviation": 0.87, "sites": 6}, "below_conduction_edge_in_hse06_ev": {"mean": 1.36, "standard_deviation": 0.85, "sites": 6}, "above_valence_edge_by_site_in_hse06_ev": [3.14, 4.87, 5.04, 3.26, 3.23, 3.58], "above_valence_edge_where_all_carriers_are_on_or_beside_the_defect_in_hse06_ev": {"mean": 3.65, "standard_deviation": 0.8, "sites": 5}, "above_valence_edge_in_r2scan_ev": {"mean": 3.0, "standard_deviation": 0.86, "sites": 6}, "notes_on_hse06": ["At 1 of the 6 sites a carrier lies mainly on the film's atoms beyond the defect's first neighbours at charge −4, in a trap that the film has anyway or that the defect made."]}, {"charges": "0/−2", "above_valence_edge_in_hse06_ev": {"mean": 2.58, "standard_deviation": 0.34, "sites": 6}, "below_conduction_edge_in_hse06_ev": {"mean": 2.63, "standard_deviation": 0.32, "sites": 6}, "above_valence_edge_by_site_in_hse06_ev": [2.4, 3.1, 2.67, 2.4, 2.13, 2.76], "above_valence_edge_in_r2scan_ev": {"mean": 1.88, "standard_deviation": 0.35, "sites": 6}}, {"charges": "−2/−4", "above_valence_edge_in_hse06_ev": {"mean": 4.15, "standard_deviation": 0.31, "sites": 6}, "below_conduction_edge_in_hse06_ev": {"mean": 1.06, "standard_deviation": 0.32, "sites": 6}, "above_valence_edge_by_site_in_hse06_ev": [3.79, 4.5, 4.54, 3.99, 3.95, 4.1], "above_valence_edge_where_all_carriers_are_on_or_beside_the_defect_in_hse06_ev": {"mean": 4.07, "standard_deviation": 0.28, "sites": 5}, "above_valence_edge_in_r2scan_ev": {"mean": 3.27, "standard_deviation": 0.33, "sites": 6}, "notes_on_hse06": ["At 1 of the 6 sites a carrier lies mainly on the film's atoms beyond the defect's first neighbours at charge −4, in a trap that the film has anyway or that the defect made."]}], "vertical_levels": [{"from_charge": "+1", "to_charge": "0", "above_valence_edge_in_hse06_ev": {"mean": 1.98, "standard_deviation": 0.24, "sites": 6}, "below_conduction_edge_in_hse06_ev": {"mean": 3.23, "standard_deviation": 0.15, "sites": 6}, "above_valence_edge_by_site_in_hse06_ev": [1.95, 2.17, 2.1, 1.52, 2.13, 2.01]}, {"from_charge": "0", "to_charge": "+1", "above_valence_edge_in_hse06_ev": {"mean": 0.16, "standard_deviation": 0.17, "sites": 5}, "below_conduction_edge_in_hse06_ev": {"mean": 5.06, "standard_deviation": 0.1, "sites": 5}, "above_valence_edge_by_site_in_hse06_ev": [0.17, 0.22, null, -0.1, 0.38, 0.15], "notes_on_hse06": ["At 1 of the 6 sites there is no value, as a carrier lay away from the defect, the orbital nearest the gap wasn't the defect's, the changed state wasn't found on it, or a calculation failed. The mean leaves such sites out.", "At 1 of the 6 sites it lies within the valence band."]}, {"from_charge": "0", "to_charge": "−1", "above_valence_edge_in_hse06_ev": {"mean": 4.59, "standard_deviation": 0.23, "sites": 6}, "below_conduction_edge_in_hse06_ev": {"mean": 0.62, "standard_deviation": 0.12, "sites": 6}, "above_valence_edge_by_site_in_hse06_ev": [4.68, 4.84, 4.65, 4.17, 4.58, 4.6]}, {"from_charge": "−1", "to_charge": "0", "above_valence_edge_in_hse06_ev": {"mean": 0.9, "standard_deviation": 0.36, "sites": 6}, "below_conduction_edge_in_hse06_ev": {"mean": 4.31, "standard_deviation": 0.39, "sites": 6}, "above_valence_edge_by_site_in_hse06_ev": [0.37, 1.43, 1.0, 1.05, 0.64, 0.9]}, {"from_charge": "−1", "to_charge": "−2", "above_valence_edge_in_hse06_ev": {"mean": 3.94, "standard_deviation": 0.62, "sites": 6}, "below_conduction_edge_in_hse06_ev": {"mean": 1.27, "standard_deviation": 0.64, "sites": 6}, "above_valence_edge_by_site_in_hse06_ev": [2.94, 4.79, 4.06, 4.1, 3.58, 4.17]}, {"from_charge": "−2", "to_charge": "−1", "above_valence_edge_in_hse06_ev": {"mean": 1.23, "standard_deviation": 0.45, "sites": 6}, "below_conduction_edge_in_hse06_ev": {"mean": 3.98, "standard_deviation": 0.38, "sites": 6}, "above_valence_edge_by_site_in_hse06_ev": [1.05, 1.89, 0.85, 0.85, 1.04, 1.71]}, {"from_charge": "−2", "to_charge": "−3", "above_valence_edge_in_hse06_ev": {"mean": 5.56, "sites": 1}, "below_conduction_edge_in_hse06_ev": {"mean": -0.42, "sites": 1}, "above_valence_edge_by_site_in_hse06_ev": [null, null, 5.56, null, null, null], "notes_on_hse06": ["At 5 of the 6 sites there is no value, as a carrier lay away from the defect, the orbital nearest the gap wasn't the defect's, the changed state wasn't found on it, or a calculation failed. The mean leaves such sites out.", "At 1 of the 6 sites it lies within the conduction band."]}, {"from_charge": "−3", "to_charge": "−2", "above_valence_edge_in_hse06_ev": {"mean": 2.59, "standard_deviation": 0.42, "sites": 6}, "below_conduction_edge_in_hse06_ev": {"mean": 2.62, "standard_deviation": 0.5, "sites": 6}, "above_valence_edge_by_site_in_hse06_ev": [2.03, 2.39, 2.29, 3.09, 2.89, 2.87]}, {"from_charge": "−3", "to_charge": "−4", "above_valence_edge_in_hse06_ev": {"mean": 5.25, "standard_deviation": 0.34, "sites": 5}, "below_conduction_edge_in_hse06_ev": {"mean": 0.01, "standard_deviation": 0.36, "sites": 5}, "above_valence_edge_by_site_in_hse06_ev": [4.74, 5.14, 5.26, null, 5.56, 5.54], "notes_on_hse06": ["At 3 of the 6 sites it lies within the conduction band.", "At 1 of the 6 sites there is no value, as a carrier lay away from the defect, the orbital nearest the gap wasn't the defect's, the changed state wasn't found on it, or a calculation failed. The mean leaves such sites out."]}, {"from_charge": "−4", "to_charge": "−3", "above_valence_edge_in_hse06_ev": {"mean": 2.34, "standard_deviation": 0.76, "sites": 5}, "below_conduction_edge_in_hse06_ev": {"mean": 2.84, "standard_deviation": 0.81, "sites": 5}, "above_valence_edge_by_site_in_hse06_ev": [1.66, null, 3.66, 2.11, 2.11, 2.17], "notes_on_hse06": ["At 1 of the 6 sites there is no value, as a carrier lay away from the defect, the orbital nearest the gap wasn't the defect's, the changed state wasn't found on it, or a calculation failed. The mean leaves such sites out."]}], "u_by_charge_in_hse06_ev": {"0": {"mean": 1.72, "standard_deviation": 0.4, "sites": 6}, "−1": {"mean": -0.17, "standard_deviation": 0.48, "sites": 6}, "−2": {"mean": 1.95, "standard_deviation": 0.71, "sites": 6}, "−3": {"mean": -0.85, "standard_deviation": 1.05, "sites": 5}}, "states_in_hse06": [{"charge": "+1", "sites_by_where_its_carriers_lie": {"on or beside the defect": 6}, "sites_where_it_is_the_lowest_of_the_charges_tried_somewhere_in_the_gap": 6, "sites_by_unpaired_electrons": {"1": 6}, "sites_by_element_with_most_spin": {"O": 5, "Pt": 1}, "spin_on_the_added_Pt_where_the_state_has_unpaired_electrons": {"mean": 0.3, "standard_deviation": 0.07, "sites": 6}, "bonds_of_the_added_Pt": {"O": {"mean_number": 6.0, "mean_length_angstrom": 1.98}}, "formation_energy_in_r2scan_ev": {"mean": 9.78, "standard_deviation": 0.39, "sites": 6}}, {"charge": "0", "sites_by_where_its_carriers_lie": {"on or beside the defect": 6}, "sites_where_it_is_the_lowest_of_the_charges_tried_somewhere_in_the_gap": 6, "sites_by_unpaired_electrons": {"0": 6}, "bonds_of_the_added_Pt": {"O": {"mean_number": 6.0, "mean_length_angstrom": 2.02}}, "formation_energy_in_r2scan_ev": {"mean": 10.22, "standard_deviation": 0.32, "sites": 6}}, {"charge": "−1", "sites_by_where_its_carriers_lie": {"on or beside the defect": 6}, "sites_where_it_is_the_lowest_of_the_charges_tried_somewhere_in_the_gap": 2, "sites_by_unpaired_electrons": {"1": 6}, "sites_by_element_with_most_spin": {"Pt": 6}, "spin_on_the_added_Pt_where_the_state_has_unpaired_electrons": {"mean": 0.63, "standard_deviation": 0.03, "sites": 6}, "bonds_of_the_added_Pt": {"O": {"mean_number": 5.0, "mean_length_angstrom": 2.06}}, "formation_energy_in_r2scan_ev": {"mean": 12.15, "standard_deviation": 0.31, "sites": 6}}, {"charge": "−2", "sites_by_where_its_carriers_lie": {"on or beside the defect": 6}, "sites_where_it_is_the_lowest_of_the_charges_tried_somewhere_in_the_gap": 6, "sites_by_unpaired_electrons": {"0": 6}, "bonds_of_the_added_Pt": {"O": {"mean_number": 4.0, "mean_length_angstrom": 2.02}}, "formation_energy_in_r2scan_ev": {"mean": 13.98, "standard_deviation": 0.46, "sites": 6}}, {"charge": "−3", "sites_by_where_its_carriers_lie": {"on or beside the defect": 6}, "sites_where_it_is_the_lowest_of_the_charges_tried_somewhere_in_the_gap": 2, "sites_by_unpaired_electrons": {"1": 6}, "sites_by_element_with_most_spin": {"Pt": 6}, "spin_on_the_added_Pt_where_the_state_has_unpaired_electrons": {"mean": 0.65, "standard_deviation": 0.02, "sites": 6}, "bonds_of_the_added_Pt": {"O": {"mean_number": 3.7, "mean_length_angstrom": 2.15}, "Zr": {"mean_number": 0.2, "mean_length_angstrom": 2.76}}, "formation_energy_in_r2scan_ev": {"mean": 17.52, "standard_deviation": 0.34, "sites": 6}}, {"charge": "−4", "sites_by_where_its_carriers_lie": {"on or beside the defect": 5, "some trapped elsewhere in the film": 1}, "sites_where_it_is_the_lowest_of_the_charges_tried_somewhere_in_the_gap": 6, "sites_by_unpaired_electrons": {"0": 4, "2": 2}, "sites_by_element_with_most_spin": {"Pt": 2}, "the_guests_spin_and_bonds_are_of": "the 5 of these sites with no carrier elsewhere", "spin_on_the_added_Pt_where_the_state_has_unpaired_electrons": {"mean": 1.13, "sites": 1}, "bonds_of_the_added_Pt": {"O": {"mean_number": 2.4, "mean_length_angstrom": 2.12}, "Zr": {"mean_number": 1.0, "mean_length_angstrom": 2.74}}, "formation_energy_in_r2scan_ev": {"mean": 20.51, "standard_deviation": 1.09, "sites": 6}}], "film": {"cells": 6, "atoms_in_a_cell": {"O": 72, "Zr": 36}, "atoms_of_all_its_cells_by_number_of_bonds_in_r2scan": {"O": {"2": 12, "3": 262, "4": 156, "5": 2}, "Zr": {"5": 6, "6": 79, "7": 109, "8": 21, "9": 1}}, "density_in_r2scan_rvv10_g_per_cm3": 5.51, "static_dielectric_constant_in_r2scan": 21.55, "electronic_dielectric_constant_in_r2scan": 4.72, "gap_in_hse06_ev": 5.21, "gap_in_r2scan_ev": 4.05, "cells_found_to_trap_one_hole_stably_with_nothing_added_in_hse06": "6 of 6", "level_of_that_hole_above_valence_edge_in_hse06_ev": {"mean": 0.97, "standard_deviation": 0.06, "sites": 6}, "cells_found_to_trap_one_electron_stably_with_nothing_added_in_hse06": "6 of 6", "level_of_that_electron_above_valence_edge_in_hse06_ev": {"mean": 4.61, "standard_deviation": 0.12, "sites": 6}}, "run_times": ["a batch of r²SCAN relaxations in our DFT code, 207 runs (108 atoms): 10 to 624 s each on 16 vCPUs (AMD EPYC, Intel Xeon).", "a batch of HSE06 relaxations in our DFT code, 55 runs (108 atoms): 41 to 1,051 s each on 16 vCPUs (AMD EPYC).", "a batch of HSE06 single points in our DFT code, 6 runs (108 atoms): 457 to 794 s each on 16 vCPUs (AMD EPYC)."]}